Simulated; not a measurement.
{"formula": "Ca2MgAu4Zn3", "space_group": "P-4m2", "property": "electric field gradients and quadrupole couplings", "method": {"name": "r²SCAN", "program": "dft", "known_error": "These runs use's own PAW data, which differ from the ground state's."}, "notes": ["The gradients are for atoms at rest. Vzz is the tensor's principal value of largest size. A coupling is the size of eQVzz/h, for the isotope's tabulated quadrupole moment Q (Stone, IAEA, INDC(NDS)-0833, 2021). A site's number counts its element's sites in the structure's order.", "Spin–orbit coupling is left out, which can move the gradients at and beside Au. In our tests it moved some heavy elements' by next to nothing, and Bi's in Bi₂Se₃ by over half."], "caution": "Some of these results are doubtful; see the notes after them.", "values": {"sites": {"Ca": {"Vzz_1e21_V_per_m2": 1.03, "asymmetry": 0.21, "isotope": "43Ca", "quadrupole_coupling_size_MHz": 1.02, "highest_NQR_line_MHz": 0.217}, "Mg": {"Vzz_1e21_V_per_m2": -0.13, "asymmetry": 0.0, "isotope": "25Mg", "quadrupole_coupling_size_MHz": 0.637, "highest_NQR_line_MHz": 0.191}, "Au1": {"Vzz_1e21_V_per_m2": 6.42, "asymmetry": 0.0, "Vzz_axis": "along c", "isotope": "197Au", "quadrupole_coupling_size_MHz": 84.9, "highest_NQR_line_MHz": 42.5}, "Au2": {"Vzz_1e21_V_per_m2": 7.31, "asymmetry": 0.0, "Vzz_axis": "along c", "isotope": "197Au", "quadrupole_coupling_size_MHz": 96.7, "highest_NQR_line_MHz": 48.3}, "Au3": {"Vzz_1e21_V_per_m2": -14.8, "asymmetry": 0.64, "Vzz_axis": "along c (towards a neighbouring Zn)", "isotope": "197Au", "quadrupole_coupling_size_MHz": 196, "highest_NQR_line_MHz": 105}, "Zn1": {"Vzz_1e21_V_per_m2": null}, "Zn2": {"Vzz_1e21_V_per_m2": -3.17, "asymmetry": 0.04, "isotope": "67Zn", "quadrupole_coupling_size_MHz": 9.35, "highest_NQR_line_MHz": 2.8}}}, "structure": {"cell": {"a": 4.301, "c": 11.1}, "sites": [["Ca", "2g", 0, 0.5, 0.2645], ["Mg", "1a", 0, 0, 0], ["Au", "1c", 0.5, 0.5, 0.5], ["Au", "1d", 0, 0, 0.5], ["Au", "2g", 0, 0.5, 0.8557], ["Zn", "1b", 0.5, 0.5, 0], ["Zn", "2g", 0, 0.5, 0.6295]], "relaxed_in": "r²SCAN", "starting_structure": "a calculated one from the Alexandria database"}, "ground_state": {"method": "r²SCAN", "program": "dft", "energy_above_hull_meV_per_atom": 45, "magnetic_order": "none"}, "notes_on_the_results": {"notes": ["In 10²¹ V/m², Vzz comes out as −0.14 (asymmetry 0.00) at Zn1. That isn't given as a value, since it changes much with the k-points.", "At Au1, a coarser mesh of k-points changes the gradient by 14%.", "At Au2, a coarser mesh of k-points changes the gradient by 13%.", "By Löwdin's projections in the DFT code, Au1's d orbitals hold 9.77 electrons, and dxy + dx²−y² − (dxz + dyz)/2 − dz² is +0.01, with z along the axis of Vzz; Au2's d orbitals hold 9.77 electrons, and dxy + dx²−y² − (dxz + dyz)/2 − dz² is +0.01, with z along the axis of Vzz; Au3's d orbitals hold 9.78 electrons, and dxy + dx²−y² − (dxz + dyz)/2 − dz² is +0.01, with z along the axis of Vzz. These counts move charge from anions to cations, so they compare only between sites with like neighbours, and to about 0.03 electron. A positive imbalance makes Vzz more positive, but uneven p orbitals, which aren't counted, often outweigh it.", "The gradient at Au1, Au2 and Au3 is less sure than the known error says. Those of linear gold(I) were 11 to 38% too small, and those of square-planar gold(III) up to 1.9 mm/s off, most of all where the measured one is near zero.", "At Ca, Mg and Zn2, a coarser mesh of k-points may change the gradient by up to a quarter, or by 0.04 × 10²¹ V/m² where it is small."]}, "run_times": {"this_property": ["r²SCAN single point with electric field gradients (10 atoms, 1,960 k-points): 3.7 min on 4 vCPUs (Intel Xeon).", "r²SCAN single point with electric field gradients on a coarser k-mesh as a check (10 atoms, 968 k-points): 51 s on 4 vCPUs (Intel Xeon).", "r²SCAN single point (10 atoms, 432 k-points): 44 s on 4 vCPUs (AMD EPYC).", "Together these used 21 vCPU-minutes."]}}